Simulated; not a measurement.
{"formula": "Cs2O", "space_group": "R-3m", "property": "lattice thermal conductivity", "of": {"temperature_K": 600}, "method": {"name": "the phonons' Boltzmann equation with three-phonon, four-phonon and isotope scattering, and wave-like tunnelling between branches, on forces from r²SCAN+rVV10", "program": "The DFT code, phono3py 4.13 and FourPhonon 1.3, with our own scripts for the force constants", "known_error": "In our tests near 300 K, some in PBEsol, crystals that were too anharmonic for this method or had imaginary modes came out at 0.3 to 4 times the measured value."}, "notes": ["Wavevectors q are in the reciprocal axes of the conventional cell.", "The remaining notes are on the crystal's structure and ground state.", "The gap in r²SCAN+rVV10 is typically 20 to 30% too narrow, by our tests."], "caution": "Some of these results are doubtful; see the notes after them.", "values": {"conductivity_W_per_m_K": null}, "structure": {"cell": {"a": 4.132, "c": 19.421}, "sites": [["Cs", "6c", 0, 0, 0.2553], ["O", "3a", 0, 0, 0]], "relaxed_in": "r²SCAN+rVV10", "starting_structure": "a measured one from the Crystallography Open Database"}, "ground_state": {"method": "r²SCAN+rVV10", "program": "dft", "energy_above_hull_meV_per_atom": 0, "magnetic_order": "none"}, "notes_on_the_results": {"notes": ["The conductivity isn't settled, since in displacements as large as thermal motion's at 600 K the cubic forces are 40.5% of the harmonic ones, and we trust force constants of the lattice at rest only up to 30%. The fitted force constants give no imaginary phonon.", "Its phonons' widths are on average 24.0% of their frequencies, counting none as over 100%, where we trust this perturbation theory only up to 8%. Much of the heat would pass by tunnelling between modes, which this method overestimates in a crystal of weakly bound layers, chains or molecules. The solution itself came to 0.54 W/(m K), as a mean over directions. That and the figures below may be far off, and count as no values. In our tests, crystals that were too anharmonic mostly came out at 0.4 to 0.9 times their measured conductivities, but CuI at 4 times. The force constants were fitted to the forces in 96 randomly displaced supercells, with Born charges found by perturbation theory with r²SCAN.", "By direction, the solution came to 0.67 W/(m K) in the plane of a and b, and 0.27 along c. The lowest isn't settled, since much of it is tunnelling between modes, which this method overestimates across weakly bound layers or chains.", "The heat capacity is 1.29 MJ/(m³ K). In displacements as large as classical thermal motion's, the cubic forces are 41% of the harmonic ones. The strongest bonds set that figure, which says little of a loosely held atom. Over all the modes, most of which carry little heat, the phonons' widths are on average 24.0% of their frequencies. Four-phonon collisions make 27% of the scattering of those that carry the heat.", "Half of the heat is carried by phonons below 36 cm⁻¹, and nine tenths below 203, in a spectrum that reaches 341 and whose widest gap runs from 109 to 147. Half is carried by free paths of over 1.7 nm, in modes that hold 6.7% of the heat capacity. Half is carried by phonons that are faster than 1.3 km/s, and half by those that live longer than 1.3 ps. These medians follow whichever modes still carry the heat, so more scattering can raise them.", "By frequency, in steps of 50 cm⁻¹ from zero, the shares of the heat are 64, 22, 0, 4, 4 and 5%, with 1% above 300. By branch, counted from the lowest at each wavevector, the first 6 carry 16, 27, 27, 7, 7 and 1%, and the other 3 together 14%.", "These are the 8 modes with the largest shares of the heat on this mesh of 5,415 wavevectors, each with its number of equivalent wavevectors, its frequency, speed and lifetime, and their joint share: branch 3 at q = (1/19, 0, 0), ×6, 12 cm⁻¹, 2.4 km/s, 16 ps, 2.5%; branch 3 at q = (0, 0, 1/5), ×2, 7 cm⁻¹, 1.9 km/s, 88 ps, 1.9%; branch 2 at q = (1/19, 0, 0), ×6, 6 cm⁻¹, 1.3 km/s, 32 ps, 1.4%; branch 3 at q = (0, 1/19, 1/5), ×6, 14 cm⁻¹, 2.3 km/s, 12 ps, 1.3%; branch 3 at q = (1/19, 0, 1/5), ×6, 13 cm⁻¹, 2.2 km/s, 11 ps, 1.1%; branch 3 at q = (1/19, 1/19, 1/5), ×12, 21 cm⁻¹, 2.2 km/s, 5.8 ps, 1.0%; branch 2 at q = (1/19, 0, 1/5), ×6, 8 cm⁻¹, 1.3 km/s, 25 ps, 0.9%; branch 3 at q = (1/19, 1/19, 0), ×6, 20 cm⁻¹, 2.3 km/s, 6.5 ps, 0.6%. The modes nearest Γ also stand for the longer waves that the mesh misses, so their shares, and those of the lowest frequencies, depend on the mesh. The four-phonon rates are sampled at random, so the lifetime and share of a mode that is scattered mostly that way can be far off.", "It would be 30% higher without four-phonon scattering, the same with one isotope of each element, and 2% lower by relaxation times, which treat every collision as resisting the flow. Tunnelling between modes gives 31% of it, or 0.16 W/(m K), which is left out of the shares of the heat above. Our own correction for the longest sound waves, which phono3py's mesh samples poorly, gives 3% of the conductivity. In grains of 100 nm, whose walls scatter every phonon, it is 0.51 W/(m K), or 94% as much. Of the heat in those grains, tunnelling aside, half is carried below 39 cm⁻¹ and nine tenths below 210, and the lowest three branches carry 69%. Tunnelling isn't calculated again for the mean values without four-phonon scattering, with one isotope of each element and in grains, but is held at 0.16 W/(m K).", "By the fitted force constants, the lowest optical mode at Γ is 55 cm⁻¹, moving the atoms mostly perpendicular to c, with 100% of its kinetic energy on Cs; and the lowest mode of the waves that double the cell, at q = (0, 0, 3/2), is 18 cm⁻¹, moving the atoms mostly perpendicular to c, with 94% of its kinetic energy on Cs. Under 40 cm⁻¹ the fit can be off by tens of cm⁻¹, and can hide a weak instability.", "At 600 K its phonons are strongly damped. Heat then also shifts their frequencies, which is left out, and can change the value by a third or more.", "A separate calculation of its harmonic spectrum, by frozen waves, found no imaginary mode at its own wavevectors."]}, "run_times": {"this_property": ["Drawing of randomly displaced supercells: 1 s on 4 vCPUs (AMD EPYC).", "r²SCAN+rVV10 single point, 48 runs: from 8 s (18 atoms, 2×2×2 k-mesh) to 25 s (30 atoms, 6 k-points) on 4 vCPUs (AMD EPYC), summing to 13 min.", "r²SCAN+rVV10 single point, 52 runs: from 6 s (30 atoms, 2×2×2 k-mesh) to 26 s (30 atoms, 3×3×3 k-mesh) on 16 vCPUs (AMD EPYC), summing to 9.8 min.", "r²SCAN DFPT permittivity and Born charges with their ground state (3 atoms, 196 k-points, further k-points of its own for the field's response): 18 s on 4 vCPUs (AMD EPYC).", "phono3py and FourPhonon, phonon Boltzmann transport with three-phonon scattering and randomly sampled four-phonon processes, after a fit of force constants to given forces (3 atoms, 5,415 three-phonon q-points): 5.1 min on 16 vCPUs (AMD EPYC).", "Together these used 4.9 vCPU-hours."]}}